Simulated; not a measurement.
{"formula": "Sr2TiO4", "space_group": "I4/mmm", "property": "the optical frequencies, with the atoms that move in each", "method": {"name": "lattice dynamics at Γ, starting from the crystal as relaxed in PBE+D3", "program": "our DFT code", "run_in": "PBE+D3", "as_run": ["Our DFT code calculated the vibrations at Γ by perturbation theory in PBE+D3, for the relaxed crystal."], "in_general": "The harmonic frequencies at the zone centre of the primitive cell are calculated in the ground state's own method and magnetic order, for a metal or an insulator. They leave out the longitudinal shift, anharmonicity and the rest of the zone, so they can't show that a crystal is stable. Against 15 or more crystals' measurements, r²SCAN's and HSE06's highest frequency was typically 2 or 3% off, more if soft. Our DFT code gives the force constants, or VASP the forces on displaced atoms, from which our own scripts take them. The scripts impose the crystal's symmetry and the acoustic sum rule, and find the modes."}, "notes": ["Our DFT code calculated the vibrations at Γ by perturbation theory in PBE+D3, for the relaxed crystal."], "values": {"lowest_optical_vibration_at_Γ_in_cm⁻¹": 114, "highest_vibration_at_Γ_without_the_longitudinal_shift_in_cm⁻¹": 551}, "structure": {"cell": {"a": 3.888, "c": 12.563}, "sites": [["Sr", "4e", 0, 0, 0.3543], ["Ti", "2a", 0, 0, 0], ["O", "4c", 0, 0.5, 0], ["O", "4e", 0, 0, 0.1589]], "relaxed_in": "PBE+D3", "starting_structure": "a measured one from the Crystallography Open Database"}, "notes_on_the_results": {"notes": ["Optical vibrations at Γ in cm⁻¹, each with the element that has the largest share of its kinetic energy: 114 (×2, 99% Sr), 125 (×2, 79% O), 180 (×2, 81% Ti), 203 (100% Sr), 212 (39% O), 228 (×2, 98% O), 269 (×2, 99% O), 298 (100% O), 334 (54% Ti), 478 (93% O), 541 (×2, 100% O), 551 (100% O). In a polar crystal these are the transverse frequencies.", "Each element's frequency in cm⁻¹, if one of its atoms moved in every primitive cell, all in step, with the other atoms held, as a root mean square over sites and directions: Sr 134, Ti 216 and O 357. That leaves out the forces between an atom and its own copies, the nearest 3.9 Å away, so an atom that moved alone could be far faster. The root mean square of all the frequencies at Γ, with the three acoustic ones as zero, is 291 cm⁻¹."]}, "run_times": {"this_calculation": ["Our DFT code, PBE+D3 DFPT Γ-point phonons with their ground state (7 atoms, 147 k-points): 27 s on 4 vCPUs (Intel Xeon)."]}}